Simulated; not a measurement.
{"formula": "BiCdO2Cl", "space_group": "P2_1/m", "property": "the band gap in LAK, TASK, mTASK or HLE17, semilocal stand-ins for a hybrid", "method": {"name": "a meta-GGA made for gaps, starting from the crystal as relaxed in r²SCAN+rVV10", "program": "VASP 6.6.1", "settings": {"functional": "mTASK"}, "run_in": "mTASK", "in_general": "Each meta-GGA is self-consistent on the ground state's structure and magnetic order, without spin–orbit coupling. In our tests against measured gaps, mean errors for s–p semiconductors and wide-gap insulators were: TASK +0.1 and −0.5 eV, mTASK +0.4 and +0.5, LAK −0.2 and −2.4, HLE17 −0.3 and −1.7, and r²SCAN −0.6 and −2.5. All were low for oxides with empty d shells, and TASK averaged −0.7 in oxides and fluorides. VASP gives the levels, and our own scripts find the band edges. Any check in GPAW calls Libxc through a wrapper of our own for LAK and HLE17, and makes some of its PAW files afresh.", "caveats": ["With Tl, Pb or Bi, mTASK's gaps lay 1.0 eV over the measured ones on average in our six tests, partly for want of spin–orbit coupling."]}, "notes": ["With Tl, Pb or Bi, mTASK's gaps lay 1.0 eV over the measured ones on average in our six tests, partly for want of spin–orbit coupling."], "values": {"band_gap_in_mTASK_in_eV": 4.65, "excess_of_the_least_direct_gap_over_the_band_gap_in_mTASK_in_eV": 0.05}, "structure": {"cell": {"a": 6.035, "b": 4.132, "c": 7.586, "beta": 101.66}, "sites": [["Bi", "2e", 0.193, 0.25, 0.406], ["Cd", "2e", 0.1616, 0.25, 0.9083], ["O", "2e", 0.956, 0.25, 0.5921], ["O", "2e", 0.9876, 0.25, 0.1467], ["Cl", "2e", 0.5448, 0.25, 0.8171]], "relaxed_in": "r²SCAN+rVV10", "starting_structure": "a measured one from the Crystallography Open Database"}, "notes_on_the_results": {"notes": ["Band gap in mTASK, by VASP, on the structure that r²SCAN+rVV10 gave: 4.65 eV, indirect, from a point near k = (0.2, 0, 0.2) to Γ. The least direct gap is 4.71 eV, at Γ. Here k is in the reciprocal axes of the conventional cell.", "Band gap in r²SCAN+rVV10 itself, by our DFT code in the ground state: 3.47 eV, indirect, from a point near k = (0.19, 0, 0.23) to the zone-boundary point k = (0, 0, 0.5)."]}, "run_times": {"this_calculation": ["VASP, mTASK ground state and band-edge search (10 atoms, 48 k-points): 7.3 min on 16 vCPUs (AMD EPYC)."]}}